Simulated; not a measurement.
{"fragment": "CH3NH", "formula": "CH4N", "face": "Ni(111)", "about": "Part of a network of reactions for the thermal atomic layer deposition of Ni on itself. The slab was cut from the crystal at rev-vdW-DF2's lattice (a = 3.497 Å), and is 6.1 Å thick, with its lowest 50% of atoms held. It's a magnet in rev-vdW-DF2, with up to 0.7 μB on an atom, and the learned potentials that proposed its structures take no spin. In rev-vdW-DF2's tests of this slab with Cl, CO and an adatom, a finer k-mesh than the energies' moved an energy of adsorption by up to 0.01 eV (0.8%), a wider cell (where the site was the same) by 0.007 eV (0.4%), and more held layers by 0.01 eV (0.6%), where the percentages are of those energies' mean size. r²SCAN+rVV10 makes the clean slab a stronger magnet than rev-vdW-DF2 does (0.81 μB an atom against 0.65), and can stand apart on it: counted from CH₄ and H₂, it puts a C atom 0.48 eV higher, against at most 0.13 on the pure metals without spin.", "method": "Plane-wave PAW DFT. rev-vdW-DF2 made the structures and vibrations, from starts that learned potentials proposed, and r²SCAN+rVV10, optB88-vdW and RPBE are single points on those structures. optB88-vdW is close kin to rev-vdW-DF2, so their agreement shows little, and RPBE has no dispersion, so it binds large fragments too weakly. A star marks what is adsorbed. Each fragment is alone in its cell on a clean face, where a film that grows is crowded and rough. Energies are electronic, with no zero-point energy unless they say so. The slab is Ni64, with its lowest 32 atoms held, in a cell of 0.85 nm² by 22.5 Å, with a dipole correction. Its k-mesh is 2×2 shifted for structures and 3×3 shifted for energies, which are extrapolated from a Gaussian smearing of 0.2 eV. Each energy had a search for lower electronic states. rev-vdW-DF2's also tested for a magnet, and the other methods have spin only where it found one. Free molecules and solids were relaxed in rev-vdW-DF2 too, in cells and meshes of their own, and each method has one cutoff for them and the slab. Atoms count as bonded within 1.22 times the sum of their covalent radii plus 0.1 Å, and hollows of different stacking aren't told apart. Wavenumbers are with the slab held still, so by the reduced mass the stretch of a bond to one of its atoms is too low, by up to about half where that atom is much the lighter.", "search": "The learned potential PET-MAD relaxed 40 starts, which were made by docking it at random sites. It then tried 16 changes to the lowest. Another learned potential relaxed 96 more starts. DFT relaxed 2 of the proposed structures.", "known_errors": ["Against 9 binding energies of H, O and small molecules on Ru, Rh and Ir, derived from measurements, the mean absolute error was 0.33 eV (29% of the mean size) in rev-vdW-DF2, 0.49 (43%) in r²SCAN+rVV10, 0.33 (29%) in optB88-vdW and 0.29 (25%) in RPBE. In rev-vdW-DF2, all of them were too strong. RPBE's error is mostly that of NH₃ and two alkanes, which it binds too weakly or not at all. In rev-vdW-DF2, 7 differences between them of over 0.2 eV (0.61 on average) were 25% off, and 100% had the right sign. So rev-vdW-DF2 missed our pass mark (0.2 eV and 25%, with differences under 50% off and 85% right in sign). Trends between faces are barely tested. No measured case had a halogen, a precursor or a large ligand, or was on Mo or a compound.", "A random 75 early fragments were searched again, about three times as hard and from another seed. In rev-vdW-DF2 that found a state over 0.1 eV lower (3% of a mean formation energy) in 6 of them, by at most 0.8 eV. The larger ones among them had had about 50 to 65 starts on PET-MAD, where later ones have 112."], "first_starts_that_became_something_else_on_PET-MAD": {"CNH* + 3 H*": 1, "CHNH* + 2 H*": 1}, "formation_energy_eV": {"reaction": "CH4(g) + NH3(g) → CH3NH* + 1.5 H2(g)", "rev-vdW-DF2": 0.47, "r²SCAN+rVV10": 0.48, "optB88-vdW": 0.43, "RPBE": 1.34, "range": "0.91 eV, 134% of their mean size (0.05 eV without RPBE)", "signs": "agree"}, "in_rev-vdW-DF2": {"bonded": "N to 2 Ni", "bonds_to_the_slab_Å": {"N5–Ni(s)": [1.92, 1.93]}, "own_bonds_Å": {"C1–H2": 1.1, "C1–H3": 1.1, "C1–H4": 1.1, "C1–N5": 1.48, "N5–H6": 1.03}, "bader_charge_e": -0.29, "bader_charges_e": {"C1": 0.31, "H2": 0.02, "H3": 0.02, "H4": 0.01, "N5": -0.99, "H6": 0.34}, "work_function_eV": {"clean": 5.33, "with_it": 4.62}, "d_band_centre_of_the_bonded_atoms_when_clean_eV": -1.46, "moment_of_the_cell_μB": {"clean": 41.45, "with_it": 41.14}, "largest_move_of_a_slab_atom_Å": 0.14, "wavenumbers_cm-1": "97 128 168 244 336 424 684 990 1031 1066 1325 1387 1403 1432 2887 2954 2978 3295", "poses_and_their_eV_above_it_on_the_structures_mesh": [["N to 2 Ni", 0.0], ["N to 2 Ni", 0.02]], "structure_Å": "C1 0.00 0.00 2.70; H2 0.54 -0.73 3.32; H3 -0.34 0.83 3.33; H4 -0.89 -0.50 2.28; N5 0.87 0.50 1.62; H6 1.67 0.97 2.06; Ni(s) 1.41 -0.60 0.14; Ni(s) 0.18 1.52 0.14"}, "run_times": ["a search for a fragment's poses with the learned potential PET-MAD (70 atoms): 134 s on 16 vCPUs (AMD EPYC).", "relaxations with a learned potential, and not DFT (70 atoms): 16 s on one shared H100.", "rev-vdW-DF2 relaxation of a slab, 3 runs (64 to 70 atoms): 78 to 316 s each on 16 vCPUs (AMD EPYC, Intel Xeon).", "rev-vdW-DF2 single point on a slab, with a search for lower electronic states, 3 runs (64 to 70 atoms): 145 to 416 s each on 16 vCPUs (AMD EPYC, Intel Xeon).", "r²SCAN+rVV10 single point on a slab, with a search for lower electronic states, 2 runs (64 to 70 atoms): 401 to 550 s each on 16 vCPUs (AMD EPYC, Intel Xeon).", "optB88-vdW single point on a slab, with a search for lower electronic states, 2 runs (64 to 70 atoms): 158 to 217 s each on 16 vCPUs (AMD EPYC, Intel Xeon).", "RPBE single point on a slab, with a search for lower electronic states, 2 runs (64 to 70 atoms): 134 to 316 s each on 16 vCPUs (AMD EPYC, Intel Xeon).", "rev-vdW-DF2 force constants of an adsorbate by finite differences in the DFT code (70 atoms): 1,115 s on 16 vCPUs (Intel Xeon)."]}